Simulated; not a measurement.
{"formula": "La2MgVO6", "space_group": "P2_1/c", "property": "Bader charges", "method": {"name": "r²SCAN+U (U = 1 eV on V), with Bader's analysis of the density", "program": "our DFT code", "known_error": "In our tests on over 100 crystals, our DFT code's and VASP's mean charges of an element differed by 0.01 e in the median, and by about 0.3 e at most, in perchlorates, where our DFT code's match a calculation with all the electrons."}, "notes": ["A Bader charge is not an oxidation state: in a salt it's usually smaller, and in an alloy it also counts how the atoms share the space.", "Our own script averages the atoms' charges, and gives any maximum of the density on a bond between two like atoms of a non-metal or metalloid to those atoms.", "The remaining notes are on the crystal's structure and ground state.", "r²SCAN+U can choose the wrong magnetic order, or give one to a crystal that really has none.", "A U can give moments to a compound with one d electron that really has none, as it does the metal SrVO₃, and VO₂, whose ions really pair."], "structure": {"cell": {"a": 5.573, "b": 5.597, "c": 9.496, "beta": 125.87}, "sites": [["La", "4e", 0.2402, 0.0293, 0.7498], ["Mg", "2a", 0, 0, 0], ["V", "2d", 0.5, 0, 0.5], ["O", "4e", 0.1859, 0.214, 0.4606], ["O", "4e", 0.2448, 0.7242, 0.4586], ["O", "4e", 0.3351, 0.0117, 0.2626]], "relaxed_in": "r²SCAN+U (U = 1 eV on V)", "starting_structure": "a calculated one from the Alexandria database"}, "values": {"mean_charges_e": {"La": 2.15, "Mg": 1.75, "V": 2.2, "O": -1.37}, "mean_basin_volumes_Å3": {"La": 17.4, "Mg": 4.4, "V": 6.6, "O": 12.4}}, "ground_state": {"method": "r²SCAN+U", "program": "our DFT code", "energy_above_hull_meV_per_atom": 0, "magnetic_order": "antiferromagnetic"}, "run_times": {"this_property": ["Our DFT code, r²SCAN+U single point with Bader charges (40 atoms, 96 k-points, spin-polarised): 1.9 min on 16 vCPUs (AMD EPYC)."]}}